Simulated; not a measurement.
{"formula": "NaCu2MnBr6", "space_group": "C2/c", "property": "magnetic ground state among collinear orders", "method": {"name": "r²SCAN+U+rVV10 (U = 1.7 eV on Mn)", "program": "dft", "known_error": "On oxides and halides with a U in our tests, it told rightly whether a magnet has a net moment or is an antiferromagnet in 158 of 184, missed measured ordered moments by 0.3 μB on average, and gave an order to 10 of 11 that really have none. Its competing phases and elements may have used any of our builds. Put on one zero, their energies agreed within 0.13 meV per atom in nine of ten, but about one magnetic run in fifty ended in another state."}, "notes": ["The moments are spins alone, and a site's is that within a sphere whose radius is about 0.4 of its atom's shortest bond.", "A label such as Br3 counts that element's sites, in the structure's order.", "The polarisation is averaged over about 0.1 eV.", "r²SCAN binds monovalent Cu in halides too weakly against divalent Cu and the metal, by 0.3 to 0.5 eV for each Cu atom in our tests against measurement. So it makes the real CuCl, CuBr and CuI unstable, and halides with less Cu too stable."], "caution": "Some of these results are doubtful; see the notes after them.", "structure": {"cell": {"a": 12.531, "b": 12.147, "c": 6.839, "beta": 100.05}, "sites": [["Na", "4e", 0, 0.0852, 0.25], ["Cu", "8f", 0.1746, 0.4151, 0.2936], ["Mn", "4e", 0, 0.74, 0.25], ["Br", "8f", 0.1203, 0.2556, 0.0998], ["Br", "8f", 0.1263, 0.0976, 0.6414], ["Br", "8f", 0.1309, 0.4136, 0.6238]], "relaxed_in": "r²SCAN+U+rVV10 (U = 1.7 eV on Mn)", "starting_structure": "a calculated one from the Alexandria database"}, "values": {"magnetic_order": "ferrimagnetic", "kind_of_order_is_decided_in_this_method": true, "net_moment_μB_per_formula_unit": 4.0, "magnetisation_T": 0.18, "site_moments_μB": {"Cu": -0.27, "Mn": 4.45, "Br3": -0.04}, "spin_polarisation_at_fermi_level_percent": 100, "whole_band_gap_of_the_insulating_spin_eV": 3.46, "list_of_orders": [{"order": "parallel spins on Mn with Cu opposed", "energy_meV_per_magnetic_atom": 0}, {"order": "spins opposed in none of the Mn–Mn pairs at 6.60 Å, half at 6.76 Å and none at 6.84 Å", "energy_meV_per_magnetic_atom": 28}, {"order": "spins opposed in all of the Mn–Mn pairs at 6.60 Å, none at 6.76 Å and none at 6.84 Å", "energy_meV_per_magnetic_atom": 42}, {"order": "spins opposed in none of the Mn–Mn pairs at 6.60 Å, all at 6.76 Å and none at 6.84 Å", "energy_meV_per_magnetic_atom": 54}]}, "ground_state": {"method": "r²SCAN+U+rVV10", "program": "dft", "energy_above_hull_meV_per_atom": 52}, "notes_on_the_results": {"notes": ["By their coarse meshes of k-points, the list's energies can be several meV off.", "This is the lowest state found from ten collinear starts. The list's distances and energies, per Mn, are from rougher runs with fewer k-points, on the structure relaxed from parallel spins. With the full k-points, and relaxed only where that promised a gain, the best other state of short period whose large spins aren't parallel (spins opposed in all of the pairs at 6.60 Å, none at 6.76 Å and none at 6.84 Å) lies 41 meV per Mn higher. An order that turns over less often, as with two layers up and two down, or unevenly, as with one spin in four, lies closer to parallel spins, at +27 meV per Mn with the full k-points, but isn't counted as the best other state. The list leaves out further states, from +55 up.", "The electrons with a U may settle in several states, and this is the lowest that a search found in this cell.", "It is a half-metal, with its gap in the minority spin.", "The crystal comes out as a metal with its U, which suits insulators: a U favours moments, and an order of charges or orbitals that would open a gap can be missed."]}}